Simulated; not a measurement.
{"material": "amorphous Y₀.₆Be₀.₄O₁.₃ on GaN", "family": "amorphous insulators on GaN and silicon carbide", "design": {"channel": "GaN", "host": "Y", "guest": "Be", "share": 0.4, "nitrogen": 0}, "what": "band alignment of amorphous Y₀.₆Be₀.₄O₁.₃ on GaN(0001)", "method": "The line-up is the mean of 10 stacks in r²SCAN, and the insulator's edges are the median of 6 vibrating cells in dielectric-dependent PBE0. All were quenched with the learned potential PET-MAD. The channel's edges are HSE06's, with spin–orbit coupling. The code is our DFT code, but for the channel's lattice and spin–orbit shift and the permittivity, which are VASP's. The interfaces are abrupt, with no interlayer. A stack has a gap if r²SCAN gives it over 0.3 eV at its one k-point. The others are averaged in, and the barriers are unsound if they are the majority. The optical permittivity is from r²SCAN in VASP.", "check_against_measurements": {"summary": "Barriers for holes were compared with 18 photoemission values from three groups, mostly of simple oxides on GaN. A change of insulator within one group's values was 0.63 eV off, against 1.03 eV for predicting no change, but among the metal oxides alone it was hardly better than predicting no change. Barriers for electrons failed the same check (1.6 eV off, no better than no change), and oxynitrides, the interface's own dipole and the other properties are unchecked.", "properties": {"barrier for holes": {"bar": "missed, with an error in a change of 0.63 eV, where 0.5 was allowed and predicting no change gives 1.03", "least_change_taken_as_resolved": "0.65 eV"}}, "failed": {"barrier for electrons": "an error in a change of 1.63 eV, against a bar of 0.50 and 1.60 for predicting no change"}}, "known_limit": "Against 12 measured cases on GaN and SiC, ten of this method's conduction edges were within about 0.8 eV, as often high as low. MgO's was about 3 eV too low, and that of an oxide of Al and Ti 1.5 eV too high. So a change in the barrier for electrons between insulators was no better than predicting none.", "caveats": ["By our own rule, a cell is partly crystallised if its cations' strongest Bragg peak is over half a perfect crystal's. Glassy ones have 0.15 to 0.4 of it, and some lie between.", "The hybrid's gaps of these glasses can miss those of real films by about 2 eV either way. Silica's is 9.9 eV against a measured 8.9 (Afanas'ev and Stesmans, 2000), and MgO's barriers on GaN are 2.3 eV for holes and 0.1 for electrons, against a measured 1.2 and 2.8 (Supardan and colleagues, 2019)."], "percent_of_stacks_with_a_gap": 100.0, "channel_gap_ev": 3.154, "values": {"electron_barrier_ev": 1.764, "hole_barrier_ev": 1.427, "insulator_gap_ev": 6.345, "density_g_cm3": 4.478, "optical_permittivity": 3.531}, "standard_errors_of_sampling": {"electron_barrier_ev": 0.126, "hole_barrier_ev": 0.08, "insulator_gap_ev": 0.091, "density_g_cm3": 0.028, "optical_permittivity": 0.011}, "partly_crystallised_but_counted_with_the_rest": {"stacks": "0 of 10", "cells_of_the_glass": "0 of 6"}, "definitions": "The barrier for holes is the channel's valence edge less the insulator's, and that for electrons is the insulator's conduction edge less the channel's. By our own rule, the glass's valence edge passes over one filled level for every 20 anions, which in oxides usually puts it 0.2 to 0.7 eV under the highest, and with nitrogen can put it further. Its conduction edge passes over up to as many empty levels that are spread over fewer than ten atoms.", "run_times": ["r²SCAN and HSE06 on the channel's crystal in our DFT code (4 atoms): 11 s on 16 vCPUs (Intel Xeon).", "melt, quench and vibrations of the glass with PET-MAD, 6 runs (115 atoms): 3,031 to 3,134 s each on 4 vCPUs (AMD EPYC).", "r²SCAN relaxation of the glass in our DFT code, 6 runs (115 atoms): 94 to 575 s each on 16 vCPUs (AMD EPYC, Intel Xeon).", "levels of the glass in our DFT code, once with HSE06 and twice with dielectric-dependent PBE0, 6 runs (115 atoms): 187 to 398 s each on 16 vCPUs (AMD EPYC, Intel Xeon).", "melt and quench of the insulator on the channel with PET-MAD, 10 runs (292 atoms): 877 to 1,833 s each on 16 vCPUs (AMD EPYC, Intel Xeon).", "r²SCAN relaxation of the stack in our DFT code, 10 runs (382 atoms): 341 to 875 s each on 16 vCPUs (AMD EPYC, Intel Xeon)."]}